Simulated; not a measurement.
{"formula": "PdS2", "space_group": "Pbca", "property": "spin–orbit splittings at the band edges", "method": {"name": "r²SCAN with spin–orbit coupling", "program": "dft", "known_error": "In our tests on 11 semiconductors with no atom heavier than tellurium, r²SCAN's split-off energies were typically 5% under the measured ones (in Carrier and Wei, arXiv:cond-mat/0403409), while its gaps are usually too narrow, and its spin splittings have had only one test against measurement (Sakano et al., arXiv:1205.3005)."}, "notes": ["The bands, and so the gap, were made self-consistent with spin–orbit coupling, with no atom moved.", "The crystal has an inversion, which with time reversal keeps every level twofold, so no band's spins are split.", "Coordinates of k are in the reciprocal axes of the conventional cell."], "caution": "The crystal's structure or ground state is in some doubt; see the notes after the results.", "values": {"r²SCAN_gap_without_the_coupling_eV": 0.08, "r²SCAN_gap_with_the_coupling_eV": 0.08, "valence_top_at": "Γ", "conduction_bottom_at": "near k = (0.41, 0.46, 0)", "valence_spin_splitting_meV": 0, "valence_spin_splitting_coefficient_α_eV_Å": 0, "conduction_spin_splitting_meV": 0, "conduction_spin_splitting_coefficient_α_eV_Å": 0}, "measured": ["Measured: band gap 0.7 eV."], "structure": {"cell": {"a": 5.479, "b": 5.562, "c": 7.512}, "sites": [["Pd", "4a", 0, 0, 0], ["S", "8c", 0.1049, 0.1104, 0.4175]], "relaxed_in": "r²SCAN+rVV10", "starting_structure": "a measured one from the Crystallography Open Database"}, "ground_state": {"method": "r²SCAN+rVV10", "program": "dft", "energy_above_hull_meV_per_atom": 0, "magnetic_order": "none"}, "notes_on_the_results": {"notes": ["Without the coupling, neither edge is a threefold level that lies clear of the other bands, so no split-off energy is given.", "The remaining notes are on the crystal's structure and ground state.", "Learned potentials relaxed some other structures of this formula and put them higher, and DFT didn't calculate them, so one may still be lower.", "In r²SCAN+rVV10, a gap as narrow as this crystal's is often half the real one, or less."]}, "run_times": {"this_property": ["r²SCAN single point, 2 runs (12 atoms): 4 s (36 k-points) and 12 s (200 k-points) on 4 vCPUs (AMD EPYC).", "r²SCAN single point with band energies (12 atoms, 96 k-points, bands at 117 k-points): 8 s on 16 vCPUs (AMD EPYC).", "r²SCAN single point with band energies, 2 runs (12 atoms, 96 k-points, bands at 16 k-points): 8 to 14 s each on 4 vCPUs (AMD EPYC).", "r²SCAN+SOC single point with band energies (12 atoms, 72 k-points, with a search for the band edges): 2.2 min on 16 vCPUs (AMD EPYC).", "Together these used 39 vCPU-minutes."]}}